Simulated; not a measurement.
{"formula": "Ba2Ca2Bi2Se", "space_group": "I4/mmm", "property": "refractive index and optical absorption", "method": {"name": "r²SCAN with spin–orbit coupling, by independent particles, with the shift that would give HSE06's gap without the coupling, and without excitons, local fields or phonons", "program": "dft", "known_error": "In our tests it missed 15 measured gaps of compounds of Tl, Pb or Bi by 0.4 eV on average, mostly too low, and eight refractive indices were 4% too high."}, "notes": ["Each transition is smeared by 0.1 eV, which limits how well an onset is placed.", "The remaining notes are on the crystal's structure and ground state.", "The ground state's two gaps alone don't show whether spin–orbit coupling has inverted the bands.", "Without spin–orbit coupling, the gap in r²SCAN+rVV10 of a compound of Pb, Bi or Po can be far wider than the real one, as it is in PbTe and Bi₂Te₃.", "With spin–orbit coupling a gap in r²SCAN+rVV10 is usually too narrow, unless the bands are inverted, so it needn't be nearer the real one than the gap without."], "values": {"refractive_index_at_long_wavelengths": 3.28, "electronic_permittivity": 10.7, "refractive_index_at_589_nm": 3.46, "refractive_index_at_589_nm_by_polarisation": {"across c": 3.27, "along c": 3.84}, "birefringence_at_long_wavelengths": 0.296, "birefringence_at_589_nm": 0.577, "abbe_number": null, "onset_of_direct_absorption_at_1_per_μm_eV": 0.58, "onset_above_band_gap_eV": 0.09, "onset_of_direct_absorption_at_10_per_μm_eV": 1.46, "direct_absorption_at_589_nm_per_μm": 30, "efficiency_of_an_ideal_solar_cell_0.5_μm_thick_by_direct_absorption_percent": 13.3}, "structure": {"cell": {"a": 5.377, "c": 18.264}, "sites": [["Ba", "4e", 0, 0, 0.1759], ["Ca", "4c", 0, 0.5, 0], ["Bi", "4e", 0, 0, 0.3734], ["Se", "2a", 0, 0, 0]], "relaxed_in": "r²SCAN+rVV10", "starting_structure": "a calculated one from the Alexandria database"}, "ground_state": {"method": "r²SCAN+rVV10", "program": "dft", "energy_above_hull_meV_per_atom": 34, "magnetic_order": "none"}, "notes_on_the_results": {"notes": ["Every transition is moved up by 0.17 eV, which without the coupling would make the least direct gap 0.99 eV, as in HSE06. The coupling narrows r²SCAN's least direct gap by 0.50 eV, to 0.33 eV, which the shift makes 0.49 eV. It narrows r²SCAN's band gap by 0.45 eV, and the same change turns the 0.94 eV in HSE06 into 0.49 eV.", "Some polarisation reaches 1 per μm at 0.53 eV, and at 1.00 eV all of them do, a spread of 0.47 eV. By axis, it is first reached at 0.53 eV across c and 1.00 eV along c.", "Up to 7 eV, the mean ε₂, smoothed, has peaks of 9.6 at 2.2 eV and 10 at 3.6 eV.", "Light of 589 nm lies above the direct gap, so the index there is the real part of a complex one, which we haven't tested and which can change fast with the wavelength. The mean index doesn't rise from 656 nm to 486, where it is 3.63 and 3.10, so it has no Abbe number.", "Sunlight (AM1.5G) offers 66.8 mA/cm² above the band gap of 0.49 eV, of which a film 500 nm thick on a mirror, with no reflection at its front, absorbs 61.7. With only the radiative loss of a perfect absorber with that gap, a film's efficiency would be 13.3%.", "Without the coupling, by the same functional and shift, absorption would reach 1 per μm at 1.03 eV, which is 0.09 eV above its band gap of 0.94 eV; the spread between polarisations would be 0.39 eV; at 589 nm the absorption would be 25 per μm and the index 3.80; a film's efficiency would be 27.6%."]}, "run_times": {"this_property": ["r²SCAN single point, 2 runs (7 atoms): 9 s (36 k-points) and 11 s (147 k-points) on 4 vCPUs (AMD EPYC).", "r²SCAN single point with band energies, 2 runs (7 atoms, 100 k-points): 9 s (bands at 10 k-points) and 15 s (bands at 59 k-points) on 4 vCPUs (AMD EPYC).", "HSE06 single point with band energies (7 atoms, 75 k-points, bands at 2 k-points): 35 s on 16 vCPUs (AMD EPYC).", "r²SCAN+SOC single point with band energies (7 atoms, 75 k-points, with a search for the band edges over many further k-points): 13 s on 16 vCPUs (AMD EPYC).", "r²SCAN+SOC ground state and band symmetries (7 atoms, 6×6×6 k-mesh): 44 s on 16 vCPUs (AMD EPYC).", "r²SCAN+SOC single point with independent-particle optics (7 atoms, 147 k-points, 9,408-point k-mesh for the optics, 130 empty bands): 46 min on 32 vCPUs (AMD EPYC).", "r²SCAN single point with independent-particle optics (7 atoms, 147 k-points, 9,408-point k-mesh for the optics, 65 empty bands): 3.6 min on 16 vCPUs (AMD EPYC).", "r²SCAN single point with independent-particle optics (7 atoms, 147 k-points, 65 empty bands): 2.1 min on 4 vCPUs (AMD EPYC).", "Together these used 26 vCPU-hours."]}}